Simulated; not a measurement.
{"formula": "Ca5Au6Zn", "space_group": "Immm", "property": "plasma frequency and Fermi velocity", "method": {"name": "r²SCAN", "program": "The DFT code and BoltzTraP2 26.3.1", "known_error": "In our tests on 28 metals, its plasma frequencies missed the measured ones by 13% in the median and were mostly too high, most of all in the magnets Fe and FeSn, at 1.7 and 2.6 times the measured."}, "notes": ["BoltzTraP2 interpolated the bands from 5080 irreducible k-points. The sums over the Fermi surface are at 300 K, without spin–orbit coupling. The plasma frequency is Drude's, unscreened. All electrons are taken to have one mean free path λ, which isn't calculated. Correlations that make electrons heavier are left out."], "values": {"plasma_frequency_eV": 4.36, "rms_fermi_velocity_1e5_m_per_s": 5.62, "resistivity_times_mean_free_path_1e-16_ohm_m2": 16.1, "lowest_plasma_frequency_eV": 3.79, "highest_plasma_frequency_eV": 5.19, "resistivity_times_mean_free_path_along_best_axis_1e-16_ohm_m2": 12.4, "resistivity_times_mean_free_path_along_worst_axis_1e-16_ohm_m2": 19.5}, "structure": {"cell": {"a": 5.056, "b": 7.07, "c": 14.87}, "sites": [["Ca", "2a", 0, 0, 0], ["Ca", "4i", 0, 0, 0.3254], ["Ca", "4j", 0.5, 0, 0.1646], ["Au", "4h", 0, 0.2268, 0.5], ["Au", "8l", 0, 0.2754, 0.1516], ["Zn", "2d", 0.5, 0, 0.5]], "relaxed_in": "r²SCAN", "starting_structure": "a calculated one from the Alexandria database"}, "ground_state": {"method": "r²SCAN", "program": "dft", "energy_above_hull_meV_per_atom": 84, "magnetic_order": "none"}, "notes_on_the_results": {"notes": ["The plasma frequency is 5.19 eV along b, 3.97 along c and 3.79 along a, with a root mean square of 4.36. On their own k-mesh, these sums have 0.51 states per eV and atom at the Fermi level.", "The resistivity times λ is 12.4 × 10⁻¹⁶ Ω m² along b, 18.5 along c and 19.5 along a, with a harmonic mean of 16.1.", "The remaining notes are on the crystal's structure and ground state.", "The crystal's relaxation began in space group C2/m with 12 atoms in the primitive cell, and ended within 0.03 Å of the higher symmetry of space group Immm."]}, "run_times": {"this_property": ["r²SCAN single point with band energies, 15 runs (12 atoms, 200 k-points): from 9 s (bands at 95 k-points) to 82 s (bands at 847 k-points) on 16 vCPUs, summing to 11 min.", "BoltzTraP2, band interpolation and Boltzmann transport, 4 runs (12 atoms, 7 bands): from 8 s (95 irreducible k-points) to 24 s (1,708 irreducible k-points) on 4 vCPUs (AMD EPYC), summing to 50 s.", "BoltzTraP2, band interpolation and Boltzmann transport (12 atoms, 7 bands, 5,080 irreducible k-points): 59 s on 32 vCPUs (Intel Xeon).", "Together these used 3.4 vCPU-hours."]}}